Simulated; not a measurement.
{"formula": "CuC6O6S2F4·6H2O", "space_group": "P-1", "property": "band gap", "method": {"name": "HSE06, without phonons or spin–orbit coupling", "program": "dft", "known_error": "In our tests on nine magnetic oxides of copper, HSE06's gap was always wider than the measured one, by 1.4 eV on average."}, "notes": ["The least direct gap is taken within one spin.", "Excitations within a partly filled d shell can absorb light far below this gap.", "Coordinates of k are in the reciprocal axes of the conventional cell.", "The remaining notes are on the crystal's structure and ground state.", "r²SCAN binds monovalent Cu in oxides too weakly against divalent Cu and the metal, by about 0.1 eV for each Cu atom in our test against measurement. So it makes Cu₂O unstable against CuO and Cu, though the real one is stable.", "r²SCAN+rVV10 can choose the wrong magnetic order, or give one to a crystal that really has none."], "caution": "The crystal's structure or ground state is in some doubt; see the notes after the results.", "values": {"band_gap_eV": 4.16, "gap_type": "between opposite spins", "valence_top_at": "zone-boundary point k = (0.5, 0, 0)", "conduction_bottom_at": "zone-boundary point k = (0.5, 0.5, 0)", "least_direct_gap_eV": 4.19, "least_direct_gap_at": "zone-boundary point k = (0.5, 0.5, 0)", "sizes_of_the_largest_moments_within_atomic_spheres_μB": {"Cu": 0.81}}, "structure": {"cell": {"a": 4.983, "b": 7.439, "c": 10.542, "alpha": 88.27, "beta": 76.03, "gamma": 73.04}, "sites": [["Cu", "1a", 0, 0, 0], ["H", "2i", 0.0906, 0.2877, 0.0879], ["H", "2i", 0.1037, 0.681, 0.1028], ["H", "2i", 0.3088, 0.7818, 0.143], ["H", "2i", 0.3492, 0.1163, 0.1094], ["H", "2i", 0.4152, 0.031, 0.7517], ["H", "2i", 0.4109, 0.8174, 0.7621], ["C", "2i", 0.0392, 0.6509, 0.557], ["C", "2i", 0.1095, 0.3215, 0.5407], ["C", "2i", 0.1542, 0.472, 0.5989], ["O", "2i", 0.0858, 0.4818, 0.849], ["O", "2i", 0.2138, 0.7713, 0.0738], ["O", "2i", 0.2018, 0.1583, 0.057], ["O", "2i", 0.3966, 0.9305, 0.8112], ["O", "2i", 0.4835, 0.5831, 0.7162], ["O", "2i", 0.5142, 0.2524, 0.7198], ["S", "2i", 0.3258, 0.4455, 0.7313], ["F", "2i", 0.061, 0.8032, 0.6121], ["F", "2i", 0.2067, 0.1456, 0.5759]], "relaxed_in": "r²SCAN+rVV10", "starting_structure": "a measured one from the Crystallography Open Database"}, "ground_state": {"method": "r²SCAN+rVV10", "program": "dft", "energy_above_hull_meV_per_atom": 205, "band_gap_eV": 1.66, "magnetic_order": "ferromagnetic", "kind_of_order_is_decided_in_this_method": false}, "notes_on_the_results": {"notes": ["The valence top is in the majority spin, and the conduction bottom in the other.", "The remaining notes are on the crystal's structure and ground state.", "Its volume ends 7% smaller than in the measured structure from which it began. The calculation leaves out thermal and zero-point expansion.", "The magnetic order is undecided, since the lowest states are too close to rank with confidence."]}, "run_times": {"this_property": ["HSE06 single point with band energies (37 atoms, 30 k-points, bands at 6 k-points, spin-polarised): 66 s on 16 vCPUs (AMD EPYC)."]}}